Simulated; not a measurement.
{"formula": "YbGa4", "space_group": "C2/m", "property": "electron–phonon coupling and superconductivity", "method": {"name": "An attempt at harmonic phonons and their coupling to the electrons by linear response in PBEsol, with spin–orbit coupling", "program": "dft", "known_error": "In our tests on 11 heavy superconductors it gave 0.4 to 3.4 times the measured transition temperatures, and typically 0.8 times, but no crystal in those tests has f electrons among its bands."}, "notes": ["The second relaxation has no spin–orbit coupling.", "It's in PBEsol since we don't run r²SCAN's linear response with spin–orbit coupling.", "The remaining notes are on the crystal's structure and ground state.", "r²SCAN binds trivalent Yb too weakly, by about 0.6 eV for each Yb atom beyond its usual error, and divalent YbCl₂ by 0.4, in our tests against measurement. It also puts Yb's filled 4f levels too high, which narrows the gap of a compound of divalent Yb or closes it."], "structure": {"cell": {"a": 6.074, "b": 6.045, "c": 6.025, "beta": 119.03}, "sites": [["Yb", "2a", 0, 0, 0], ["Ga", "4h", 0, 0.2313, 0.5], ["Ga", "4i", 0.4056, 0, 0.7702]], "relaxed_in": "r²SCAN", "starting_structure": "a measured one from the Crystallography Open Database"}, "values": {"electron_phonon_coupling_lambda": null, "superconducting_temperature_K": null}, "ground_state": {"method": "r²SCAN", "program": "dft", "energy_above_hull_meV_per_atom": 0, "magnetic_order": "none"}, "notes_on_the_results": {"notes": ["No value is given. Its phonons are real at the calculated wavevectors but come out imaginary between them, as they do in a crystal that is nearly unstable, or on a mesh that is too coarse. One such is 0.7i meV, which may be a real instability or the interpolation's fault. There were 2 runs, in which the phonons' mesh, the k-points and the Fermi surface's mesh stood for supercells of the following widths. At 12, 36 and 96 Å, some phonons came out imaginary between the calculated wavevectors. At 14, 28 and 113 Å, the run lacked the memory. For the linear response, the crystal was first relaxed again in PBEsol, where its volume is 1.7% smaller. PBEsol treats the f electrons of Yb as ordinary band electrons, which is wrong where they are nearly localised.", "The remaining notes are on the crystal's structure and ground state.", "Spin–orbit coupling takes the ground state's density of states at the Fermi level from 0.24 to 0.37 per eV per atom."]}, "run_times": {"this_property": ["PBEsol single point (5 atoms, 96 k-points): 6 s on 4 vCPUs (Intel Xeon).", "PBEsol relaxation (5 atoms, 384 k-points, 7 steps): 24 s on 4 vCPUs (Intel Xeon).", "PBEsol relaxation (5 atoms, 896 k-points, 7 steps): 14 s on 16 vCPUs (AMD EPYC).", "PBEsol+SOC DFPT electron–phonon coupling with its ground state, Boltzmann resistivity and Eliashberg equations, completed despite an imaginary phonon (5 atoms, 486 k-points, 18-point q-mesh, 9,216-point fine k- and q-mesh): 47 min on 60 vCPUs (Intel Xeon).", "PBEsol+SOC DFPT electron–phonon coupling with its ground state, Boltzmann resistivity and Eliashberg equations, out of memory (5 atoms, 240 k-points, 30-point q-mesh): 21 min on 60 vCPUs (Intel Xeon).", "PBEsol+SOC DFPT electron–phonon coupling with its ground state, Boltzmann resistivity and Eliashberg equations, out of memory (5 atoms, 240 k-points, 30-point q-mesh): 77 min on 60 vCPUs (Intel Xeon).", "Together these used 144 vCPU-hours."]}}